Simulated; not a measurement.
{"formula": "C13H9AlBCl6N", "space_group": "P-1", "property": "electric field gradients and quadrupole couplings", "method": {"name": "r²SCAN+rVV10", "program": "dft", "known_error": "In our tests on 74 crystals, 83 quadrupole couplings of various elements lay typically 10% from the measured ones, and within 25% four times in five, though small ones can be far off."}, "notes": ["The gradients are for atoms at rest. Vzz is the tensor's principal value of largest size. A coupling is the size of eQVzz/h, for the isotope's tabulated quadrupole moment Q (Stone, IAEA, INDC(NDS)-0833, 2021). A site's number counts its element's sites in the structure's order.", "Our tests had no ²H, and no ¹⁴N in a molecule. Where water or a CH₃, NH₃ or NH₄ group turns, a measured coupling is an average, and can be far smaller."], "caution": "Some of these results are doubtful; see the notes after them.", "structure": {"cell": {"a": 8.533, "b": 9.503, "c": 11.853, "alpha": 83.7, "beta": 90.59, "gamma": 63.91}, "sites": [["N", "2i", 0.0014, 0.2197, 0.27], ["H", "2i", 0.011, 0.7161, 0.353], ["H", "2i", 0.1637, 0.2191, 0.0772], ["H", "2i", 0.1737, 0.3549, 0.519], ["H", "2i", 0.2482, 0.8724, 0.6765], ["H", "2i", 0.242, 0.8051, 0.3257], ["H", "2i", 0.358, 0.8813, 0.4893], ["H", "2i", 0.36, 0.4234, 0.3918], ["H", "2i", 0.3788, 0.3188, 0.0476], ["H", "2i", 0.4712, 0.4322, 0.2007], ["Al", "2i", 0.3849, 0.2379, 0.7653], ["B", "2i", 0.0844, 0.8071, 0.8311], ["C", "2i", 0.0032, 0.2578, 0.4685], ["C", "2i", 0.0621, 0.789, 0.6246], ["C", "2i", 0.0636, 0.7499, 0.4232], ["C", "2i", 0.1265, 0.3151, 0.4496], ["C", "2i", 0.1291, 0.2695, 0.2521], ["C", "2i", 0.1907, 0.3229, 0.343], ["C", "2i", 0.1941, 0.8379, 0.6076], ["C", "2i", 0.1907, 0.7996, 0.4084], ["C", "2i", 0.2007, 0.267, 0.146], ["C", "2i", 0.2562, 0.843, 0.5015], ["C", "2i", 0.3155, 0.3819, 0.3222], ["C", "2i", 0.3225, 0.324, 0.1294], ["C", "2i", 0.3778, 0.3849, 0.2167], ["Cl", "2i", 0.0532, -0.006, 0.8513], ["Cl", "2i", 0.1367, 0.3169, 0.8396], ["Cl", "2i", 0.2182, 0.6443, 0.926], ["Cl", "2i", 0.3799, 0.4307, 0.6485], ["Cl", "2i", 0.4055, 0.8347, 0.1082], ["Cl", "2i", 0.4274, 0.0482, 0.6675]], "relaxed_in": "r²SCAN+rVV10", "starting_structure": "a measured one from the Crystallography Open Database"}, "values": {"sites": {"N": {"Vzz_1e21_V_per_m2": -4.22, "asymmetry": 0.77, "isotope": "14N", "quadrupole_coupling_size_MHz": 2.08, "highest_NQR_line_MHz": 1.97}, "H1": {"Vzz_1e21_V_per_m2": 2.77, "asymmetry": 0.07, "isotope": "2H", "quadrupole_coupling_size_MHz": 0.191, "highest_NQR_line_MHz": 0.147}, "H2": {"Vzz_1e21_V_per_m2": 2.82, "asymmetry": 0.11, "isotope": "2H", "quadrupole_coupling_size_MHz": 0.195, "highest_NQR_line_MHz": 0.152}, "H3": {"Vzz_1e21_V_per_m2": 2.71, "asymmetry": 0.04, "isotope": "2H", "quadrupole_coupling_size_MHz": 0.188, "highest_NQR_line_MHz": 0.143}, "H4": {"Vzz_1e21_V_per_m2": 2.82, "asymmetry": 0.1, "isotope": "2H", "quadrupole_coupling_size_MHz": 0.195, "highest_NQR_line_MHz": 0.151}, "H5": {"Vzz_1e21_V_per_m2": 2.84, "asymmetry": 0.06, "isotope": "2H", "quadrupole_coupling_size_MHz": 0.196, "highest_NQR_line_MHz": 0.15}, "H6": {"Vzz_1e21_V_per_m2": 2.78, "asymmetry": 0.04, "isotope": "2H", "quadrupole_coupling_size_MHz": 0.192, "highest_NQR_line_MHz": 0.146}, "H7": {"Vzz_1e21_V_per_m2": 2.8, "asymmetry": 0.06, "isotope": "2H", "quadrupole_coupling_size_MHz": 0.194, "highest_NQR_line_MHz": 0.148}, "H8": {"Vzz_1e21_V_per_m2": 2.79, "asymmetry": 0.05, "isotope": "2H", "quadrupole_coupling_size_MHz": 0.193, "highest_NQR_line_MHz": 0.147}, "H9": {"Vzz_1e21_V_per_m2": 2.85, "asymmetry": 0.05, "isotope": "2H", "quadrupole_coupling_size_MHz": 0.197, "highest_NQR_line_MHz": 0.151}, "Al": {"Vzz_1e21_V_per_m2": 0.46, "asymmetry": 0.81, "isotope": "27Al", "quadrupole_coupling_size_MHz": 1.61, "highest_NQR_line_MHz": 0.44}, "B": {"Vzz_1e21_V_per_m2": 2.97, "asymmetry": 0.15, "isotope": "11B", "quadrupole_coupling_size_MHz": 2.91, "highest_NQR_line_MHz": 1.46}, "C1": {"Vzz_1e21_V_per_m2": 2.44, "asymmetry": 0.41}, "C2": {"Vzz_1e21_V_per_m2": -3.15, "asymmetry": 0.36}, "C3": {"Vzz_1e21_V_per_m2": 3.22, "asymmetry": 0.38}, "C4": {"Vzz_1e21_V_per_m2": 4.77, "asymmetry": 0.02}, "C5": {"Vzz_1e21_V_per_m2": -3.17, "asymmetry": 0.35}, "C6": {"Vzz_1e21_V_per_m2": 2.51, "asymmetry": 0.38}, "C7": {"Vzz_1e21_V_per_m2": 2.27, "asymmetry": 0.49}, "C8": {"Vzz_1e21_V_per_m2": 3.25, "asymmetry": 0.17}, "C9": {"Vzz_1e21_V_per_m2": 2.26, "asymmetry": 0.48}, "C10": {"Vzz_1e21_V_per_m2": 3.98, "asymmetry": 0.07}, "C11": {"Vzz_1e21_V_per_m2": 3.27, "asymmetry": 0.38}, "C12": {"Vzz_1e21_V_per_m2": 4.03, "asymmetry": 0.1}, "C13": {"Vzz_1e21_V_per_m2": 3.2, "asymmetry": 0.16}, "Cl1": {"Vzz_1e21_V_per_m2": 19.9, "asymmetry": 0.75, "Vzz_axis": "towards a neighbouring B", "isotope": "35Cl", "quadrupole_coupling_size_MHz": 39.3, "highest_NQR_line_MHz": 21.4}, "Cl2": {"Vzz_1e21_V_per_m2": 11.6, "asymmetry": 0.11, "Vzz_axis": "towards a neighbouring Al", "isotope": "35Cl", "quadrupole_coupling_size_MHz": 22.8, "highest_NQR_line_MHz": 11.4}, "Cl3": {"Vzz_1e21_V_per_m2": 20.3, "asymmetry": 0.74, "Vzz_axis": "towards a neighbouring B", "isotope": "35Cl", "quadrupole_coupling_size_MHz": 40.2, "highest_NQR_line_MHz": 21.8}, "Cl4": {"Vzz_1e21_V_per_m2": 11.1, "asymmetry": 0.1, "Vzz_axis": "towards a neighbouring Al", "isotope": "35Cl", "quadrupole_coupling_size_MHz": 21.9, "highest_NQR_line_MHz": 11.0}, "Cl5": {"Vzz_1e21_V_per_m2": 11.3, "asymmetry": 0.06, "Vzz_axis": "towards a neighbouring Al", "isotope": "35Cl", "quadrupole_coupling_size_MHz": 22.3, "highest_NQR_line_MHz": 11.1}, "Cl6": {"Vzz_1e21_V_per_m2": 11.3, "asymmetry": 0.07, "Vzz_axis": "towards a neighbouring Al", "isotope": "35Cl", "quadrupole_coupling_size_MHz": 22.3, "highest_NQR_line_MHz": 11.1}}}, "ground_state": {"method": "r²SCAN+rVV10", "program": "dft", "energy_above_hull_meV_per_atom": 144, "magnetic_order": "none"}, "notes_on_the_results": {"notes": ["By Löwdin's projections, Cl1's p orbital along the axis of Vzz holds 1.46 electrons, and the two across it 1.83 each on average; Cl2's p orbital along the axis of Vzz holds 1.71 electrons, and the two across it 1.91 each on average; Cl3's p orbital along the axis of Vzz holds 1.47 electrons, and the two across it 1.84 each on average. These counts move charge from anions to cations, so they compare only between sites with like neighbours, and to about 0.03 electron. In our tests such counts followed large changes of a gradient, but not always those of about 10%.", "Where the asymmetry is near 1, Vzz's sign and axis say little.", "The remaining notes are on the crystal's structure and ground state.", "In our tests on crystals of molecules, so narrow a gap in r²SCAN+rVV10 was typically 25 to 40% narrower than HSE06's, which may itself be too narrow."]}, "run_times": {"this_property": ["r²SCAN+rVV10 single point with electric field gradients (62 atoms, 60 k-points): 70 s on 16 vCPUs (Intel Xeon).", "r²SCAN+rVV10 single point (62 atoms, 60 k-points): 78 s on 16 vCPUs (Intel Xeon).", "Together these used 39 vCPU-minutes."]}}